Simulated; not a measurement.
{"formula": "BaAl2O4", "space_group": "P6_3", "property": "surface energy and band edges", "of": {"face": "(1 0 -1 0)", "terminations": ["Ba4O4, with Al4O6 at 1.59 Å beneath it as cut", "Al4O6, with O at 1.04 Å beneath it as cut"]}, "method": {"name": "r²SCAN on a slab", "program": "dft"}, "notes": ["The cut breaks 13.1 Ba–O (2.67 to 3.22 Å) and 4.4 Al–O (1.74 to 1.76 Å) bonds per nm², for the two new faces together.", "The slab's two sides differ, so its energy and stress are their means, and any pair of numbers is in the order of the terminations.", "The slab is bare and stoichiometric. A learned potential (PET-OMat) chose its cut and starting positions, from which r²SCAN relaxed it, with its middle held.", "The remaining notes are on the crystal's structure and ground state.", "The gap in r²SCAN is typically 20 to 30% too narrow, by our tests."], "caution": "Some of these results are doubtful; see the notes after them.", "values": {"mean_surface_energy_J_per_m2": null, "ionisation_energy_eV": null, "electron_affinity_eV": null}, "structure": {"cell": {"a": 10.458, "c": 8.789}, "sites": [["Ba", "2a", 0, 0, 0], ["Ba", "6c", 0.0077, 0.5009, 0.0121], ["Al", "2b", "1/3", "2/3", 0.2018], ["Al", "2b", "1/3", "2/3", 0.8009], ["Al", "6c", 0.1539, 0.3281, 0.7048], ["Al", "6c", 0.1552, 0.3311, 0.3181], ["O", "2b", "1/3", "2/3", 1.0013], ["O", "6c", -0.0031, 0.8197, 0.7342], ["O", "6c", -0.0004, 0.3136, 0.8006], ["O", "6c", 0.1112, 0.3212, 0.5114], ["O", "6c", 0.1818, 0.6846, 0.7439], ["O", "6c", 0.1792, 0.5009, 0.2565]], "relaxed_in": "r²SCAN", "starting_structure": "a measured one from the Crystallography Open Database", "slab": {"atoms": 168, "thickness_A": 27.2, "surface_cell": {"a": 8.79, "b": 10.46, "gamma": 90.0}}}, "ground_state": {"method": "r²SCAN", "program": "dft", "energy_above_hull_meV_per_atom": 0, "magnetic_order": "none"}, "notes_on_the_results": {"notes": ["More than 3.5 Å below the face, neighbouring atoms move 0.7 Å against each other as the slab relaxes, so it may no longer be a piece of this crystal. So its figures are unreliable, and none is given as a value."], "on_the_method": {"known_error": "None applies, since it gives no value."}}, "run_times": {"this_property": ["The learned potential PET-OMat, first guess at the structure, which DFT may not use (56 atoms): 11 s on 4 vCPUs (Intel Xeon).", "The learned potential PET-OMat, screening and relaxations of candidate slabs, 4 runs: from 4.0 min (at most 128 atoms, 1 face) to 12 min (at most 200 atoms, 5 faces) on 16 vCPUs (AMD EPYC), summing to 28 min.", "r²SCAN single point, 18 runs: from 19 s (112 atoms, 4 k-points, cell with vacuum) to 16 min (168 atoms, 24 k-points, cell with vacuum) on 16 vCPUs (Intel Xeon), summing to 48 min.", "r²SCAN single point, 6 runs: from 25 s (56 atoms, 12 k-points) to 2.0 min (112 atoms, 4 k-points, cell with vacuum) on 4 vCPUs, summing to 6.0 min.", "r²SCAN relaxation in a fixed cell, 3 runs (112 atoms, 4 k-points, cell with vacuum): from 5 s (5 steps) to 6 s (7 steps) on one H100 GPU, summing to 16 s.", "r²SCAN relaxation in a fixed cell, 7 runs (4 k-points, cell with vacuum): from 63 s (168 atoms, 5 steps) to 4.0 min (168 atoms, 9 steps) on 16 vCPUs, summing to 18 min.", "r²SCAN single point with band energies, 5 runs (168 atoms, cell with vacuum): from 2.8 min (4 k-points, bands at 6 k-points) to 7.8 min (4 k-points, bands at 14 k-points) on 16 vCPUs, summing to 26 min.", "r²SCAN single point with band energies (56 atoms, 12 k-points, bands at 1 k-point): 37 s on 4 vCPUs (Intel Xeon).", "HSE06 single point with band energies (56 atoms, 12 k-points, bands at 1 k-point): 42 s on 32 vCPUs (AMD EPYC).", "HSE06 single point, 4 runs (112 atoms, cell with vacuum): from 70 s to 6.3 min (both of those: 4 k-points) on 16 vCPUs, summing to 13 min.", "Together these used 36 vCPU-hours and 16 s of an H100.", "These runs were for 5 cuts of its faces together."]}}